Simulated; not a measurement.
{"formula": "IrAs2", "space_group": "P2_1/c", "property": "relaxed structure and ground state", "method": {"name": "AM05", "program": "VASP 6.6.1", "in_general": "The crystal is relaxed with density functional theory in VASP, a plane-wave PAW code, using AM05, a GGA functional, with spin. DFT starts from a learned potential's guess (PET-MAD or PET-OMat) where that lies near the starting structure, and from the starting structure too where the guess goes far. A few collinear magnetic orders are tried wherever a moment survives, and the relaxation keeps the starting symmetry unless such an order lowers it. All this is at 0 K, for perfectly ordered crystals, without zero-point energy, spin–orbit coupling, a Hubbard U or long-range dispersion forces. VASP gives the energies, forces and stresses, and our own optimiser moves the atoms and the cell, with the stress corrected for the finite cutoff."}, "values": {"volume_Å3_per_atom": 17.31, "density_g_per_cm3": 10.94, "formation_energy_eV_per_atom": -0.489, "band_gap_eV": 0.89, "least_direct_gap_eV": 1.01, "magnetic_order": "none"}, "structure": {"cell": {"a": 6.048, "b": 6.066, "c": 6.159, "beta": 113.17}, "sites": [["Ir", "4e", 0.2272, -0.0001, 0.2065], ["As", "4e", 0.1616, 0.1299, 0.8138], ["As", "4e", 0.3458, 0.6273, 0.1239]], "relaxed_in": "AM05", "starting_structure": "a measured one from the Crystallography Open Database", "before_relaxation": {"space_group": "P2_1/c", "cell": {"a": 6.055, "b": 6.072, "c": 6.159, "beta": 113.2}, "sites": [["Ir", "4e", 0.218, 0, 0.207], ["As", "4e", 0.162, 0.134, 0.818], ["As", "4e", 0.349, 0.625, 0.13]]}}, "measured": ["Measured at an unlisted temperature: a = 6.055 Å, b = 6.072 Å, c = 6.159 Å and β = 113.20° (Acta Chemica Scandinavica, 1971; COD 9009907). The relaxed volume is 0.2% smaller. In the measured cell, the relaxed fractional coordinates put every atom within 0.06 Å of its measured place."], "notes_on_the_results": {"notes": ["Relaxed IrAs₂: space group P2_1/c, 12 atoms in the primitive cell, 17.31 Å³ per atom, 10.94 g/cm³", "Neighbours: Ir has 6 As at 2.42 to 2.50 Å and 1 Ir at 2.92 Å [IrAs₆ octahedron, angles 80 to 106°]. As1 has 3 Ir (2 at 2.42 and 1 at 2.44 Å) and 1 As at 2.46 Å. As2 has 1 As at 2.46 Å and 3 Ir (1 at 2.48 and 2 at 2.50 Å).", "Formation energy: −0.489 eV per atom, from fcc Ir (space group Fm-3m) and grey As (space group R-3m).", "Magnetism: no moments survive from a start with parallel spins.", "Band gap (AM05): 0.89 eV, indirect, from the zone-boundary point k = (0.5, 0, 0) to Γ. The least direct gap is 1.01 eV, at a point near k = (0.41, 0.48, −0.55). Here k is in the reciprocal axes of the conventional cell."]}, "run_times": {"this_calculation": ["VASP, AM05 single point, 3 runs (12 atoms): from 63 s (3×3×3 k-mesh, spin-polarised, light settings) to 2.2 min (128 k-points) on 16 vCPUs (AMD EPYC), summing to 4.8 min.", "The learned potential PET-OMat, finite-difference Hessian to precondition DFT's relaxation (12 atoms): 13 s on 4 vCPUs (AMD EPYC).", "VASP, AM05 relaxation (12 atoms, 48 k-points, 4 steps): 3.5 min on 16 vCPUs (AMD EPYC).", "VASP, AM05 single point with band energies (12 atoms, 48 k-points, bands at 284 k-points): 4.0 min on 16 vCPUs (Intel Xeon).", "Together these used 3.3 vCPU-hours."]}}